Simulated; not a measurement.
{"formula": "SrLaGe2", "space_group": "Pmc2_1", "property": "a calculation that gave no result", "of": {"calculation": "magnetocrystalline anisotropy", "settings": {"functional": "r2SCAN", "self-consistent": false}}, "method": {"name": "magnetocrystalline anisotropy, for the crystal as relaxed in r²SCAN", "program": "dft"}, "notes": ["The remaining notes are on the crystal's structure and ground state.", "r²SCAN can give a metal moments that are too large, or that the real one lacks, and can choose the wrong order."], "caution": "The crystal's structure or ground state is in some doubt; see the notes after the results.", "structure": {"cell": {"a": 4.145, "b": 6.155, "c": 8.672}, "sites": [["Sr", "2a", 0, 0.1321, 0], ["La", "2b", 0.5, 0.3602, 0.3632], ["Ge", "2a", 0, 0.3875, 0.6451], ["Ge", "2b", 0.5, 0.1396, 0.7133]], "relaxed_in": "r²SCAN", "starting_structure": "a calculated one from the Alexandria database"}, "ground_state": {"method": "r²SCAN", "program": "dft", "energy_above_hull_meV_per_atom": 60, "magnetic_order": "ferromagnetic", "kind_of_order_is_decided_in_this_method": false}, "notes_on_the_results": {"notes": ["The anisotropy is not settled, since the spins' response to spin–orbit coupling could not be solved.", "The remaining notes are on the crystal's structure and ground state.", "The magnetic order is undecided, since the lowest states are too close to rank with confidence."]}, "run_times": {"this_calculation": ["r²SCAN single point with force-theorem magnetic anisotropy, stopped by an error (8 atoms, 250 k-points, spin-polarised): 96 s on 16 vCPUs (Intel Xeon)."]}}